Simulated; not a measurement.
{"formula": "K2Mg3SiAs4", "space_group": "C222", "property": "refractive index and optical absorption", "method": {"name": "r²SCAN+rVV10 by independent particles, moved to HSE06's gap, without excitons, local fields, phonons or spin–orbit coupling", "program": "dft", "known_error": "In our tests on 54 crystals with direct gaps over 1.2 eV, it missed the refractive index measured below the gap by 3% on average, while Abbe numbers were about a quarter too high, and absorption near the edge was often only half the measured."}, "notes": ["The onsets share the error of HSE06's gap. In our tests on 150 semiconductors to which it gave 1 to 4 eV, HSE06 missed the measured gap by 0.3 eV on average, and was up to about 1 eV too narrow in ionic ones.", "Coordinates of k are in the reciprocal axes of the conventional cell.", "The remaining notes are on the crystal's structure and ground state.", "The gap in r²SCAN+rVV10 is typically 20 to 30% too narrow, by our tests."], "values": {"refractive_index_at_long_wavelengths": 2.65, "electronic_permittivity": 7.03, "refractive_index_at_589_nm": 3.13, "refractive_index_at_589_nm_by_polarisation": {"along a": 3.15, "along b": 3.12, "along c": 3.13}, "birefringence_at_long_wavelengths": 0.094, "birefringence_at_589_nm": 0.03, "abbe_number": null, "onset_of_direct_absorption_at_1_per_μm_eV": 2.16, "onset_above_band_gap_eV": 0.57, "onset_of_direct_absorption_at_10_per_μm_eV": 2.34, "direct_absorption_at_589_nm_per_μm": 0.34, "efficiency_of_an_ideal_solar_cell_0.5_μm_thick_by_direct_absorption_percent": 13.8}, "structure": {"cell": {"a": 6.022, "b": 14.05, "c": 6.024}, "sites": [["K", "4k", 0.25, 0.25, 0.2589], ["Mg", "2a", 0, 0, 0], ["Mg", "2b", 0, 0.5, 0], ["Mg", "2c", 0.5, 0, 0.5], ["Si", "2d", 0, 0, 0.5], ["As", "8l", 0.2265, 0.1055, 0.7269]], "relaxed_in": "r²SCAN+rVV10", "starting_structure": "a calculated one, made by putting other elements into a structure from the Materials Project or the Crystallography Open Database and relaxing it with the learned potential PET-OMat"}, "ground_state": {"method": "r²SCAN+rVV10", "program": "dft", "energy_above_hull_meV_per_atom": 10, "magnetic_order": "none"}, "notes_on_the_results": {"notes": ["Every transition is moved up by 0.36 eV, which makes the least direct gap 2.01 eV, as in HSE06. The band gap in HSE06 is 1.59 eV, and without phonons nothing is absorbed between the two.", "The transition across r²SCAN+rVV10's least direct gap, at a point near k = (0.5, 0, 0.5), is forbidden or nearly so: its Kane energy 2|p|²/m is under 0.01 eV. The first transition at that point whose mean Kane energy is 1 eV or more lies 1.05 eV higher.", "The polarisations' onsets lie close together: their spread, from where one reaches 1 per μm to where all do, is 0.05 eV.", "Up to 9 eV, the mean ε₂, smoothed by 0.1 eV, has peaks of 3.0 at 2.4 eV and 15 at 4.8 eV.", "Light of 589 nm lies above the direct gap, so the index there is the real part of a complex one, which we haven't tested and which can change fast with the wavelength. The mean index doesn't rise from 656 nm to 486, where it is 2.95 and 2.89, so it has no Abbe number.", "Sunlight (AM1.5G) offers 26.0 mA/cm² above the band gap of 1.59 eV, of which a film 500 nm thick on a mirror, with no reflection at its front, absorbs 11.9 by direct transitions. With only the radiative loss of a perfect absorber with that gap, a film's efficiency would be 13.8%. With so indirect a gap a real film also absorbs with a phonon's help, as silicon does, and could be far more efficient."]}, "run_times": {"this_property": ["HSE06 single point with band energies (10 atoms, 72 k-points, bands at 7 k-points): 52 s on 16 vCPUs (Intel Xeon).", "r²SCAN+rVV10 single point with independent-particle optics (10 atoms, 72 k-points, 103 bands, k·p interpolation between the k-points): 2.0 min on 4 vCPUs (Intel Xeon).", "r²SCAN+rVV10 single point with independent-particle optics (10 atoms, 72 k-points, 1 k-point for the optics, 19 empty bands): 59 s on 4 vCPUs (Intel Xeon).", "Together these used 26 vCPU-minutes."]}}